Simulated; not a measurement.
{"formula": "Ti4Ta2Mo", "space_group": "P-1", "property": "plasma frequency and Fermi velocity", "method": {"name": "r²SCAN", "program": "The DFT code and BoltzTraP2 26.3.1", "known_error": "In our tests on 28 metals, its plasma frequencies missed the measured ones by 13% in the median and were mostly too high, most of all in the magnets Fe and FeSn, at 1.7 and 2.6 times the measured."}, "notes": ["BoltzTraP2 interpolated the bands from 2705 irreducible k-points. The sums over the Fermi surface are at 300 K, without spin–orbit coupling. The plasma frequency is Drude's, unscreened. All electrons are taken to have one mean free path λ, which isn't calculated. Correlations that make electrons heavier are left out."], "structure": {"cell": {"a": 2.869, "b": 6.969, "c": 7.05, "alpha": 117.13, "beta": 98.94, "gamma": 98.64}, "sites": [["Ti", "2i", 0.0798, 0.5895, 0.8602], ["Ti", "2i", 0.2248, 0.1446, 0.7265], ["Ta", "2i", 0.453, 0.721, 0.5774], ["Mo", "1a", 0, 0, 0]], "relaxed_in": "r²SCAN", "starting_structure": "a calculated one from the Alexandria database"}, "values": {"plasma_frequency_eV": 3.6, "rms_fermi_velocity_1e5_m_per_s": 2.61, "resistivity_times_mean_free_path_1e-16_ohm_m2": 10.6, "lowest_plasma_frequency_eV": 3.28, "highest_plasma_frequency_eV": 4.1, "resistivity_times_mean_free_path_along_best_axis_1e-16_ohm_m2": 8.22, "resistivity_times_mean_free_path_along_worst_axis_1e-16_ohm_m2": 12.8}, "ground_state": {"method": "r²SCAN", "program": "dft", "energy_above_hull_meV_per_atom": 76, "magnetic_order": "none"}, "notes_on_the_results": {"notes": ["The plasma frequency is 4.10 eV at 8° from a, 3.36 at 8° from [111] and 3.28 at 6° from [1−11], with a root mean square of 3.60. On their own k-mesh, these sums have 1.25 states per eV and atom at the Fermi level.", "The resistivity times λ is 8.22 × 10⁻¹⁶ Ω m² at 5° from a, 12.2 at 17° from c and 12.8 at 13° from the normal to the ac plane, with a harmonic mean of 10.6."]}, "run_times": {"this_property": ["r²SCAN single point with band energies, 6 runs (7 atoms, 420 k-points): from 11 s (bands at 320 k-points) to 20 s (bands at 1,353 k-points) on 16 vCPUs, summing to 90 s.", "BoltzTraP2, band interpolation and Boltzmann transport, 3 runs (7 atoms, 9 bands): from 8 s (338 irreducible k-points) to 53 s (2,705 irreducible k-points) on 4 vCPUs (AMD EPYC), summing to 70 s.", "Together these used 29 vCPU-minutes."]}}